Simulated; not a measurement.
{"formula": "Ba8Bi3SbBr4", "space_group": "R-3m", "property": "electric field gradients and quadrupole couplings", "method": {"name": "r²SCAN+rVV10", "program": "dft", "known_error": "In our tests on 74 crystals, 83 quadrupole couplings of various elements lay typically 10% from the measured ones, and within 25% four times in five, though small ones can be far off."}, "notes": ["The gradients are for atoms at rest. Vzz is the tensor's principal value of largest size. A coupling is the size of eQVzz/h, for the isotope's tabulated quadrupole moment Q (Stone, IAEA, INDC(NDS)-0833, 2021, and for Bi arXiv:2503.19488). A site's number counts its element's sites in the structure's order. The gradients are calculated with harder PAW data than usual, which can change the gradients at elements other than Bi by about a tenth.", "Spin–orbit coupling is left out, which can move the gradients at and beside Bi and Sb. In our tests it moved some heavy elements' by next to nothing, and Bi's in Bi₂Se₃ by over half.", "The remaining notes are on the crystal's structure and ground state.", "The ground state's two gaps alone don't show whether spin–orbit coupling has inverted the bands.", "Without spin–orbit coupling, the gap in r²SCAN+rVV10 of a compound of Pb, Bi or Po can be far wider than the real one, as it is in PbTe and Bi₂Te₃.", "With spin–orbit coupling a gap in r²SCAN+rVV10 is usually too narrow, unless the bands are inverted, so it needn't be nearer the real one than the gap without."], "structure": {"cell": {"a": 10.093, "c": 22.926}, "sites": [["Ba", "6c", 0, 0, 0.2467], ["Ba", "18h", 0.1656, 0.8344, 0.5797], ["Bi", "9d", 0.5, 0, 0.5], ["Sb", "3b", 0, 0, 0.5], ["Br", "3a", 0, 0, 0], ["Br", "9e", 0.5, 0, 0]], "relaxed_in": "r²SCAN+rVV10", "starting_structure": "a calculated one from the Alexandria database"}, "values": {"sites": {"Ba1": {"Vzz_1e21_V_per_m2": 5.46, "asymmetry": 0.0, "isotope": "137Ba", "quadrupole_coupling_size_MHz": 31.1, "highest_NQR_line_MHz": 15.6}, "Ba2": {"Vzz_1e21_V_per_m2": 5.45, "asymmetry": 0.09, "isotope": "137Ba", "quadrupole_coupling_size_MHz": 31.1, "highest_NQR_line_MHz": 15.6}, "Bi": {"Vzz_1e21_V_per_m2": 14.0, "asymmetry": 0.04, "Vzz_axis": "along c", "isotope": "209Bi", "quadrupole_coupling_size_MHz": 143, "highest_NQR_line_MHz": 23.9}, "Sb": {"Vzz_1e21_V_per_m2": 6.24, "asymmetry": 0.0, "isotope": "121Sb", "quadrupole_coupling_size_MHz": 81.9, "highest_NQR_line_MHz": 24.6}, "Br1": {"Vzz_1e21_V_per_m2": -5.59, "asymmetry": 0.0, "isotope": "79Br", "quadrupole_coupling_size_MHz": 41.7, "highest_NQR_line_MHz": 20.9}, "Br2": {"Vzz_1e21_V_per_m2": -5.31, "asymmetry": 0.07, "isotope": "79Br", "quadrupole_coupling_size_MHz": 39.6, "highest_NQR_line_MHz": 19.8}}}, "ground_state": {"method": "r²SCAN+rVV10", "program": "dft", "energy_above_hull_meV_per_atom": 45, "magnetic_order": "none"}, "notes_on_the_results": {"notes": ["By Löwdin's projections, Bi's p orbital along the axis of Vzz holds 1.34 electrons, and the two across it 1.33 each on average. These counts move charge from anions to cations, so they compare only between sites with like neighbours, and to about 0.03 electron. In our tests an imbalance of under 0.2 electron followed the gradient poorly."]}, "run_times": {"this_property": ["r²SCAN+rVV10 single point with electric field gradients (16 atoms, 4×4×4 k-mesh, 800 eV cutoff): 42 s on 16 vCPUs (Intel Xeon).", "r²SCAN+rVV10 single point (16 atoms, 4×4×4 k-mesh): 80 s on 4 vCPUs (Intel Xeon).", "Together these used 17 vCPU-minutes."]}}